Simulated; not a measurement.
{"formula": "RbBS3", "space_group": "P2_1/c", "property": "point defect", "of": {"defect": "Cl on S's site", "site": ["S", "4e", 0.0557, 0.6962, 0.8731]}, "method": {"name": "DD-RSH-CAM supercell at one k-point, with the atoms held where r²SCAN left them after a search in PBEsol, and corrected for its size", "program": "VASP 6.6.1, with our DFT code for the band gap and the permittivities, and pydefect 0.10.1 for the correction", "known_error": "Seventeen donors' levels were 0.19 eV from measured ones on average, but the six deeper than 0.1 eV were 0.4 off and the worst 1.7."}, "notes": ["Only the nearest neighbours are listed, so longer bonds may be left out.", "The remaining notes are on the crystal's structure and ground state.", "The gap in r²SCAN is typically 20 to 30% too narrow, by our tests."], "caution": "Some of these results are doubtful; see the notes after them.", "structure": {"cell": {"a": 7.128, "b": 11.925, "c": 5.83, "beta": 105.04}, "sites": [["Rb", "4e", 0.2412, 0.0802, 0.2976], ["B", "4e", 0.2084, 0.7317, 0.1839], ["S", "4e", 0.0557, 0.6962, 0.8731], ["S", "4e", 0.31, 0.5972, 0.348], ["S", "4e", 0.4337, 0.6772, 0.6689]], "relaxed_in": "r²SCAN", "starting_structure": "a measured one from the Crystallography Open Database"}, "values": {"host_band_gap_eV": 4.67, "stable_charges": [1, -1], "transition_levels": [{"charges": "+1/-1", "above_valence_band_eV": 2.29, "below_conduction_band_eV": 2.38}]}, "ground_state": {"method": "r²SCAN", "program": "our DFT code", "energy_above_hull_meV_per_atom": 0, "magnetic_order": "none"}, "notes_on_the_results": {"notes": ["Charges from +1 to −1 were calculated, in a supercell of 60 atoms whose images lie 10.3 Å apart. There, at one mean-value k-point, away from Γ, VASP relaxed 14 defect structures with PBEsol, and then, with r²SCAN, the best at each charge that the defect held. A relaxation stops, often at its first step in the second functional, once it is predicted to gain under 4 meV more in the first or 8 meV in the second, and that gain is counted. One that runs out of steps may have up to 50 meV left. The size correction (after Kumagai and Oba) uses a static permittivity of 5.9 to 9.0 by axis. Of three sites it is on the one that is lowest at a charge of +1, by 0.49 and 0.78 eV in PBEsol. Its other charges were started only there, and on another site its levels may differ.", "VASP then ran DD-RSH-CAM on three of the defect's structures and on the perfect cell, with the atoms held. Those are the states that were stable in r²SCAN or might become so, and the hybrid hasn't tested any other charge. The valence-band top is the perfect cell's highest level, moved by r²SCAN's step from its k-point to the true top, and the gap of 4.7 eV is DD-RSH-CAM's by our DFT code. DD-RSH-CAM's share of exact exchange falls from 100% at short range to 27% at long range, which is the inverse of the crystal's electronic permittivity, and is half way between at 0.4 Å.", "As the Fermi level rises through the gap, the defect's charge goes from +1 to −1. (+1/−1) lies 2.29 eV above the valence-band top and 2.38 eV below the conduction-band bottom. It takes more than one electron at once (negative U), and there the charge 0 lies 0.20 eV higher.", "Counting from the valence-band top, the study from r²SCAN's energies, in HSE06's gap of 3.5 eV, has (+1/−1) at 1.50 eV. That puts (+1/−1) 1.97 eV below HSE06's conduction-band bottom.", "At a charge of +1, it has 1 B at 1.89 Å, where S had 2 B at 1.90 to 1.94 Å (of which 1 B is now 3.02 Å away), and lies 0.4 Å off the site. At a charge of −1, it has 1 B at 1.90 Å, where S had 2 B at 1.90 to 1.94 Å (of which 1 B is now 3.30 Å away), and lies 0.6 Å off the site, and 2 S atoms have moved 0.8 to 1.1 Å off their sites.", "At a charge of −1, DD-RSH-CAM leaves a force of 1.1 eV/Å, net of any in the perfect cell, on an atom, so that state might gain up to some tenths of an eV by relaxing."]}, "run_times": {"this_property": ["Our DFT code, r²SCAN DFPT permittivity and Born charges with their ground state (20 atoms, 40 k-points, further k-points of its own for the field's response): 20 s on 16 vCPUs (AMD EPYC).", "Our DFT code, RPA@r²SCAN dielectric matrix at one q-point with its ground state (20 atoms, 2 k-points, 1,997 empty bands, 150 eV screening cutoff): 2.2 min on 16 vCPUs (Intel Xeon).", "Our DFT code, DD-RSH-CAM single point (20 atoms, 24 k-points): 58 s on 32 vCPUs (AMD EPYC).", "Our DFT code, DD-RSH-CAM's screened stand-in single point with band energies (20 atoms, 24 k-points, bands at 4 k-points): 93 s on 32 vCPUs (Intel Xeon).", "Our DFT code, r²SCAN single point (20 atoms, 24 k-points): 10 s on 4 vCPUs (Intel Xeon).", "Our DFT code, HSE06 single point with band energies (20 atoms, 24 k-points, bands at 4 k-points): 93 s on 32 vCPUs (AMD EPYC).", "Our DFT code, r²SCAN single point with band energies (20 atoms, 40 k-points, bands at 4 k-points): 23 s on 4 vCPUs (AMD EPYC).", "Our DFT code, r²SCAN DFPT Γ-point phonons, permittivity and Born charges with their ground state (20 atoms, 40 k-points, further k-points of its own for the field's response): 43 s on 16 vCPUs (AMD EPYC).", "pydefect, finite-size charge corrections, 15 runs: 2 to 4 s each on 4 vCPUs, summing to 36 s.", "Its runs, timed or not, include those on the perfect crystal, and the semilocal search for the defect's structures."]}}